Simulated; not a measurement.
{"formula": "CaNi4In6", "space_group": "I-42m", "property": "electric field gradients and quadrupole couplings", "method": {"name": "r²SCAN", "program": "our DFT code", "known_error": "In our tests on 74 crystals, 83 quadrupole couplings of various elements lay typically 10% from the measured ones, and within 25% four times in five, though small ones can be far off."}, "notes": ["The gradients are for atoms at rest. Vzz is the tensor's principal value of largest size. A coupling is the size of eQVzz/h, for the isotope's tabulated quadrupole moment Q (Stone, IAEA, INDC(NDS)-0833, 2021). A site's number counts its element's sites in the structure's order.", "Spin–orbit coupling is left out, which can move the gradients at and beside In. In our tests it moved some heavy elements' by next to nothing, and Bi's in Bi₂Se₃ by over half.", "The gradient at Ni is less sure than the known error says. In our repeats of gradients over 0.3 × 10²¹ V/m² that passed our other checks, our DFT code's and VASP's sizes differed by over a quarter at 17 of 48 sites of Ni and 12 of 44 of Ir, against 4% of all others."], "caution": "Some of these results are doubtful; see the notes after them.", "values": {"sites": {"Ca": {"Vzz_1e21_V_per_m2": 2.15, "asymmetry": 0.0, "isotope": "43Ca", "quadrupole_coupling_size_MHz": 2.12, "highest_NQR_line_MHz": 0.455}, "Ni": {"Vzz_1e21_V_per_m2": -2.1, "asymmetry": 0.93, "isotope": "61Ni", "quadrupole_coupling_size_MHz": 8.24, "highest_NQR_line_MHz": 4.67}, "In1": {"Vzz_1e21_V_per_m2": -24.2, "asymmetry": 0.64, "Vzz_axis": "at right angles to c", "isotope": "115In", "quadrupole_coupling_size_MHz": 452, "highest_NQR_line_MHz": 72.8}, "In2": {"Vzz_1e21_V_per_m2": -23.0, "asymmetry": 0.08, "Vzz_axis": "towards a neighbouring Ni", "isotope": "115In", "quadrupole_coupling_size_MHz": 429, "highest_NQR_line_MHz": 71.4}}}, "structure": {"cell": {"a": 6.654, "c": 9.547}, "sites": [["Ca", "2a", 0, 0, 0], ["Ni", "8i", 0.1591, 0.1591, 0.4291], ["In", "4c", 0, 0.5, 0], ["In", "8i", 0.1817, 0.1817, 0.7116]], "relaxed_in": "r²SCAN", "starting_structure": "a calculated one from the Alexandria database"}, "ground_state": {"method": "r²SCAN", "program": "our DFT code", "energy_above_hull_meV_per_atom": 20, "magnetic_order": "none"}, "notes_on_the_results": {"notes": ["By Löwdin's projections, In1's p orbital along the axis of Vzz holds 0.92 electrons, and the two across it 0.65 each on average; In2's p orbital along the axis of Vzz holds 0.92 electrons, and the two across it 0.63 each on average. These counts move charge from anions to cations, so they compare only between sites with like neighbours, and to about 0.03 electron. In our tests such counts followed large changes of a gradient, but not always those of about 10%.", "At Ca and Ni, a coarser mesh of k-points may change the gradient by up to a quarter, or by 0.04 × 10²¹ V/m² where it is small.", "Where the asymmetry is near 1, Vzz's sign and axis say little."]}, "run_times": {"this_property": ["Our DFT code, r²SCAN single point with electric field gradients (11 atoms, 10×10×10 k-mesh): 16 s on 16 vCPUs (AMD EPYC).", "Our DFT code, r²SCAN single point with electric field gradients (11 atoms, 432 k-points): 36 s on 4 vCPUs (AMD EPYC).", "Our DFT code, r²SCAN single point (11 atoms, 432 k-points): 47 s on 4 vCPUs (AMD EPYC).", "Together these used 9.8 vCPU-minutes."]}}